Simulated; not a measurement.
{"material": "amorphous Ge₀.₈Si₀.₂O₂ on 4H-SiC", "family": "amorphous insulators on GaN and silicon carbide", "design": {"channel": "4H-SiC", "host": "Ge", "guest": "Si", "share": 0.2, "nitrogen": 0}, "what": "one periodic stack of amorphous Ge₀.₈Si₀.₂O₂ and 4H-SiC(0001), with two interfaces", "formula": "C120Ge28H24O82Si127", "method": "Quenched from the melt with the learned potential PET-MAD, and partly relaxed in r²SCAN with the channel's inner planes held. The barriers use this stack's line-up, HSE06 edges for the channel, and dielectric-dependent PBE0 edges for the vibrating glass. The channel is two mirrored halves, whose backs are capped with hydrogen and face each other across a gap.", "check_against_measurements": {"summary": "Barriers for holes were compared with 18 photoemission values from three groups, mostly of simple oxides on GaN. A change of insulator within one group's values was 0.63 eV off, against 1.03 eV for predicting no change, but among the metal oxides alone it was hardly better than predicting no change. Barriers for electrons failed the same check (1.6 eV off, no better than no change), and oxynitrides, the interface's own dipole and the other properties are unchecked.", "properties": {"barrier for holes": {"bar": "missed, with an error in a change of 0.63 eV, where 0.5 was allowed and predicting no change gives 1.03", "least_change_taken_as_resolved": "0.65 eV"}}, "failed": {"barrier for electrons": "an error in a change of 1.63 eV, against a bar of 0.50 and 1.60 for predicting no change"}}, "known_limit": "Against 12 measured cases on GaN and SiC, ten of this method's conduction edges were within about 0.8 eV, as often high as low. MgO's was about 3 eV too low, and that of an oxide of Al and Ti 1.5 eV too high. So a change in the barrier for electrons between insulators was no better than predicting none.", "caveats": ["By our own rule, a cell is partly crystallised if its cations' strongest Bragg peak is over half a perfect crystal's. Glassy ones have 0.15 to 0.4 of it, and some lie between.", "The hybrid's gaps of these glasses can miss those of real films by about 2 eV either way. Silica's is 9.9 eV against a measured 8.9 (Afanas'ev and Stesmans, 2000), and MgO's barriers on GaN are 2.3 eV for holes and 0.1 for electrons, against a measured 1.2 and 2.8 (Supardan and colleagues, 2019)."], "quench_ps": 13.8, "partly_crystallised": false, "strongest_bragg_peak_of_the_cations": 0.22, "barriers_ev": {"electrons": 1.136, "holes": 2.862}, "r2scan_gap_at_one_k_point_ev": 2.772, "largest_force_left_ev_angstrom": 0.086, "structure_from_learned_potential": {"lattice_angstrom": [[9.228, 5.328, 0.0], [-9.228, 5.328, 0.0], [0.0, 0.0, 47.504]], "sites_fractional": [["Si", 0.9967, 0.4993, 0.5776], ["Si", 0.1706, 0.8386, 0.5768], ["Si", 0.9974, 0.0, 0.5777], ["Si", 0.1703, 0.3445, 0.5776], ["Si", 0.3406, 0.6695, 0.5776], ["Si", 0.3332, 0.1684, 0.576], ["Si", 0.4988, 0.5011, 0.574], ["Si", 0.667, 0.8345, 0.5763], ["Si", 0.5025, 0.0051, 0.5751], ["Si", 0.6639, 0.3432, 0.5776], ["Si", 0.8384, 0.6727, 0.576], ["Si", 0.8348, 0.1751, 0.578], ["C", 0.1686, 0.6675, 0.5658], ["C", 0.3344, 0.0028, 0.5623], ["C", 0.1652, 0.1707, 0.5655], ["C", 0.3352, 0.5047, 0.5623], ["C", 0.5027, 0.8364, 0.5636], ["C", 0.4982, 0.3346, 0.5626], ["C", 0.6691, 0.6698, 0.563], ["C", 0.8321, 0.0044, 0.5647], ["C", 0.6688, 0.1756, 0.5644], ["C", 0.8336, 0.5039, 0.5638], ["C", 0.0037, 0.8378, 0.5633], ["C", 0.0008, 0.3367, 0.5636], ["Si", 0.1669, 0.6664, 0.5247], ["Si", 0.3331, 0.0004, 0.5233], ["Si", 0.166, 0.1673, 0.5246], ["Si", 0.3331, 0.5007, 0.5234], ["Si", 0.5003, 0.8333, 0.5238], ["Si", 0.4997, 0.333, 0.5233], ["Si", 0.6673, 0.6674, 0.5235], ["Si", 0.833, 0.001, 0.5243], ["Si", 0.6674, 0.1689, 0.5242], ["Si", 0.8333, 0.5003, 0.524], ["Si", 0.0009, 0.8342, 0.5238], ["Si", 0.0, 0.3337, 0.5241], ["C", 0.1667, 0.5, 0.5107], ["C", 0.3333, 0.8333, 0.5107], ["C", 0.1667, 1.0, 0.5107], ["C", 0.3333, 0.3333, 0.5107], ["C", 0.5, 0.6667, 0.5107], ["C", 0.5, 0.1667, 0.5107], ["C", 0.6667, 0.5, 0.5107], ["C", 0.8333, 0.8333, 0.5107], ["C", 0.6667, 1.0, 0.5107], ["C", 0.8333, 0.3333, 0.5107], ["C", 0.0, 0.6667, 0.5107], ["C", 0.0, 0.1667, 0.5107], ["Si", 0.1667, 0.5, 0.4709], ["Si", 0.3333, 0.8333, 0.4709], ["Si", 0.1667, 1.0, 0.4709], ["Si", 0.3333, 0.3333, 0.4709], ["Si", 0.5, 0.6667, 0.4709], ["Si", 0.5, 0.1667, 0.4709], ["Si", 0.6667, 0.5, 0.4709], ["Si", 0.8333, 0.8333, 0.4709], ["Si", 0.6667, 1.0, 0.4709], ["Si", 0.8333, 0.3333, 0.4709], ["Si", 0.0, 0.6667, 0.4709], ["Si", 0.0, 0.1667, 0.4709], ["C", 0.1667, 0.6667, 0.4576], ["C", 0.3333, 0.0, 0.4576], ["C", 0.1667, 0.1667, 0.4576], ["C", 0.3333, 0.5, 0.4576], ["C", 0.5, 0.8333, 0.4576], ["C", 0.5, 0.3333, 0.4576], ["C", 0.6667, 0.6667, 0.4576], ["C", 0.8333, 0.0, 0.4576], ["C", 0.6667, 0.1667, 0.4576], ["C", 0.8333, 0.5, 0.4576], ["C", 0.0, 0.8333, 0.4576], ["C", 0.0, 0.3333, 0.4576], ["Si", 0.1667, 0.6667, 0.4179], ["Si", 0.3333, 0.0, 0.4179], ["Si", 0.1667, 0.1667, 0.4179], ["Si", 0.3333, 0.5, 0.4179], ["Si", 0.5, 0.8333, 0.4179], ["Si", 0.5, 0.3333, 0.4179], ["Si", 0.6667, 0.6667, 0.4179], ["Si", 0.8333, 0.0, 0.4179], ["Si", 0.6667, 0.1667, 0.4179], ["Si", 0.8333, 0.5, 0.4179], ["Si", 0.0, 0.8333, 0.4179], ["Si", 0.0, 0.3333, 0.4179], ["C", 1.0, 0.5, 0.4047], ["C", 0.1667, 0.8333, 0.4047], ["C", 0.0, 0.0, 0.4047], ["C", 0.1667, 0.3333, 0.4047], ["C", 0.3333, 0.6667, 0.4047], ["C", 0.3333, 0.1667, 0.4047], ["C", 0.5, 0.5, 0.4047], ["C", 0.6667, 0.8333, 0.4047], ["C", 0.5, 1.0, 0.4047], ["C", 0.6667, 0.3333, 0.4047], ["C", 0.8333, 0.6667, 0.4047], ["C", 0.8333, 0.1667, 0.4047], ["Si", 1.0, 0.5, 0.3649], ["Si", 0.1667, 0.8333, 0.3649], ["Si", 0.0, 0.0, 0.3649], ["Si", 0.1667, 0.3333, 0.3649], ["Si", 0.3333, 0.6667, 0.3649], ["Si", 0.3333, 0.1667, 0.3649], ["Si", 0.5, 0.5, 0.3649], ["Si", 0.6667, 0.8333, 0.3649], ["Si", 0.5, 1.0, 0.3649], ["Si", 0.6667, 0.3333, 0.3649], ["Si", 0.8333, 0.6667, 0.3649], ["Si", 0.8333, 0.1667, 0.3649], ["C", 0.1667, 0.6667, 0.3516], ["C", 0.3333, 0.0, 0.3516], ["C", 0.1667, 0.1667, 0.3516], ["C", 0.3333, 0.5, 0.3516], ["C", 0.5, 0.8333, 0.3516], ["C", 0.5, 0.3333, 0.3516], ["C", 0.6667, 0.6667, 0.3516], ["C", 0.8333, 0.0, 0.3516], ["C", 0.6667, 0.1667, 0.3516], ["C", 0.8333, 0.5, 0.3516], ["C", 0.0, 0.8333, 0.3516], ["C", 0.0, 0.3333, 0.3516], ["H", 0.1667, 0.6667, 0.3291], ["H", 0.3333, 0.0, 0.3291], ["H", 0.1667, 0.1667, 0.3291], ["H", 0.3333, 0.5, 0.3291], ["H", 0.5, 0.8333, 0.3291], ["H", 0.5, 0.3333, 0.3291], ["H", 0.6667, 0.6667, 0.3291], ["H", 0.8333, 0.0, 0.3291], ["H", 0.6667, 0.1667, 0.3291], ["H", 0.8333, 0.5, 0.3291], ["H", 0.0, 0.8333, 0.3291], ["H", 0.0, 0.3333, 0.3291], ["Si", 0.0015, 0.5004, 0.0019], ["Si", 0.1743, 0.8368, 0.9992], ["Si", 0.9959, 0.0044, 0.9968], ["Si", 0.1682, 0.3348, 0.001], ["Si", 0.3294, 0.6647, 0.001], ["Si", 0.3335, 0.168, 0.0004], ["Si", 0.5029, 0.5025, 0.0015], ["Si", 0.6628, 0.8302, 0.9998], ["Si", 0.5049, 0.999, 0.001], ["Si", 0.6621, 0.3317, 0.0016], ["Si", 0.8407, 0.6643, 0.9971], ["Si", 0.8293, 0.1735, 0.9985], ["C", 0.1662, 0.6689, 0.0143], ["C", 0.3378, 0.003, 0.0127], ["C", 0.1639, 0.1646, 0.0129], ["C", 0.3345, 0.5015, 0.0141], ["C", 0.4983, 0.8303, 0.014], ["C", 0.4983, 0.334, 0.0144], ["C", 0.6738, 0.6683, 0.0118], ["C", 0.8301, 0.0031, 0.0112], ["C", 0.6663, 0.1679, 0.0142], ["C", 0.8327, 0.4993, 0.0133], ["C", 0.0028, 0.8372, 0.0101], ["C", 0.9998, 0.3322, 0.0131], ["Si", 0.1667, 0.6674, 0.0534], ["Si", 0.334, 0.0006, 0.0528], ["Si", 0.1656, 0.1656, 0.0527], ["Si", 0.3335, 0.5003, 0.0534], ["Si", 0.4997, 0.8327, 0.0533], ["Si", 0.4994, 0.3332, 0.0535], ["Si", 0.6687, 0.6671, 0.0524], ["Si", 0.8331, 0.001, 0.0521], ["Si", 0.6669, 0.1668, 0.0534], ["Si", 0.8331, 0.5005, 0.053], ["Si", 0.0003, 0.8342, 0.0517], ["Si", 0.9996, 0.3325, 0.053], ["C", 0.1667, 0.5, 0.0661], ["C", 0.3333, 0.8333, 0.0661], ["C", 0.1667, 1.0, 0.0661], ["C", 0.3333, 0.3333, 0.0661], ["C", 0.5, 0.6667, 0.0661], ["C", 0.5, 0.1667, 0.0661], ["C", 0.6667, 0.5, 0.0661], ["C", 0.8333, 0.8333, 0.0661], ["C", 0.6667, 1.0, 0.0661], ["C", 0.8333, 0.3333, 0.0661], ["C", 0.0, 0.6667, 0.0661], ["C", 0.0, 0.1667, 0.0661], ["Si", 0.1667, 0.5, 0.106], ["Si", 0.3333, 0.8333, 0.106], ["Si", 0.1667, 1.0, 0.106], ["Si", 0.3333, 0.3333, 0.106], ["Si", 0.5, 0.6667, 0.106], ["Si", 0.5, 0.1667, 0.106], ["Si", 0.6667, 0.5, 0.106], ["Si", 0.8333, 0.8333, 0.106], ["Si", 0.6667, 1.0, 0.106], ["Si", 0.8333, 0.3333, 0.106], ["Si", 0.0, 0.6667, 0.106], ["Si", 0.0, 0.1667, 0.106], ["C", 0.1667, 0.6667, 0.1193], ["C", 0.3333, 0.0, 0.1193], ["C", 0.1667, 0.1667, 0.1193], ["C", 0.3333, 0.5, 0.1193], ["C", 0.5, 0.8333, 0.1193], ["C", 0.5, 0.3333, 0.1193], ["C", 0.6667, 0.6667, 0.1193], ["C", 0.8333, 0.0, 0.1193], ["C", 0.6667, 0.1667, 0.1193], ["C", 0.8333, 0.5, 0.1193], ["C", 0.0, 0.8333, 0.1193], ["C", 0.0, 0.3333, 0.1193], ["Si", 0.1667, 0.6667, 0.159], ["Si", 0.3333, 0.0, 0.159], ["Si", 0.1667, 0.1667, 0.159], ["Si", 0.3333, 0.5, 0.159], ["Si", 0.5, 0.8333, 0.159], ["Si", 0.5, 0.3333, 0.159], ["Si", 0.6667, 0.6667, 0.159], ["Si", 0.8333, 0.0, 0.159], ["Si", 0.6667, 0.1667, 0.159], ["Si", 0.8333, 0.5, 0.159], ["Si", 0.0, 0.8333, 0.159], ["Si", 0.0, 0.3333, 0.159], ["C", 1.0, 0.5, 0.1721], ["C", 0.1667, 0.8333, 0.1721], ["C", 0.0, 0.0, 0.1721], ["C", 0.1667, 0.3333, 0.1721], ["C", 0.3333, 0.6667, 0.1721], ["C", 0.3333, 0.1667, 0.1721], ["C", 0.5, 0.5, 0.1721], ["C", 0.6667, 0.8333, 0.1721], ["C", 0.5, 1.0, 0.1721], ["C", 0.6667, 0.3333, 0.1721], ["C", 0.8333, 0.6667, 0.1721], ["C", 0.8333, 0.1667, 0.1721], ["Si", 1.0, 0.5, 0.212], ["Si", 0.1667, 0.8333, 0.212], ["Si", 0.0, 0.0, 0.212], ["Si", 0.1667, 0.3333, 0.212], ["Si", 0.3333, 0.6667, 0.212], ["Si", 0.3333, 0.1667, 0.212], ["Si", 0.5, 0.5, 0.212], ["Si", 0.6667, 0.8333, 0.212], ["Si", 0.5, 1.0, 0.212], ["Si", 0.6667, 0.3333, 0.212], ["Si", 0.8333, 0.6667, 0.212], ["Si", 0.8333, 0.1667, 0.212], ["C", 0.1667, 0.6667, 0.2253], ["C", 0.3333, 0.0, 0.2253], ["C", 0.1667, 0.1667, 0.2253], ["C", 0.3333, 0.5, 0.2253], ["C", 0.5, 0.8333, 0.2253], ["C", 0.5, 0.3333, 0.2253], ["C", 0.6667, 0.6667, 0.2253], ["C", 0.8333, 0.0, 0.2253], ["C", 0.6667, 0.1667, 0.2253], ["C", 0.8333, 0.5, 0.2253], ["C", 0.0, 0.8333, 0.2253], ["C", 0.0, 0.3333, 0.2253], ["H", 0.1667, 0.6667, 0.2478], ["H", 0.3333, 0.0, 0.2478], ["H", 0.1667, 0.1667, 0.2478], ["H", 0.3333, 0.5, 0.2478], ["H", 0.5, 0.8333, 0.2478], ["H", 0.5, 0.3333, 0.2478], ["H", 0.6667, 0.6667, 0.2478], ["H", 0.8333, 0.0, 0.2478], ["H", 0.6667, 0.1667, 0.2478], ["H", 0.8333, 0.5, 0.2478], ["H", 0.0, 0.8333, 0.2478], ["H", 0.0, 0.3333, 0.2478], ["O", 0.2701, 0.9059, 0.7724], ["Ge", 0.4423, 0.0677, 0.6928], ["Ge", 0.3609, 0.6834, 0.7463], ["O", 0.0173, 0.6902, 0.7949], ["Ge", 0.7981, 0.3228, 0.6929], ["O", 0.4966, 0.0043, 0.6092], ["O", 0.2597, 0.2712, 0.8692], ["O", 0.2119, 0.4913, 0.8865], ["O", 0.1017, 0.2006, 0.81], ["O", 0.4747, 0.2192, 0.8796], ["O", 0.1808, 0.3746, 0.611], ["Ge", 0.7184, 0.6007, 0.8456], ["O", 0.5239, 0.9961, 0.9668], ["O", 0.7299, 0.6094, 0.8076], ["Si", 0.497, 0.0338, 0.8357], ["Ge", 0.9426, 0.5684, 0.9424], ["Ge", 0.3629, 0.3012, 0.6891], ["O", 0.8209, 0.1553, 0.8058], ["O", 0.8075, 0.7253, 0.716], ["Si", 0.8615, 0.5678, 0.8078], ["O", 0.0346, 0.3612, 0.6535], ["O", 0.6451, 0.8161, 0.9656], ["O", 0.4888, 0.3309, 0.6614], ["O", 0.3343, 0.1834, 0.9658], ["O", 0.1984, 0.6375, 0.7638], ["Ge", 0.3581, 0.7469, 0.6827], ["O", 0.1884, 0.8579, 0.6113], ["O", 0.316, 0.6586, 0.9667], ["O", 0.0363, 0.2179, 0.915], ["O", 0.3796, 0.8912, 0.7047], ["O", 0.1025, 0.6646, 0.9219], ["O", 0.8559, 0.4983, 0.7057], ["O", 0.3654, 0.6679, 0.612], ["Ge", 0.3338, 0.3971, 0.7471], ["O", 0.1993, 0.6907, 0.8515], ["O", 0.6675, 0.8182, 0.6122], ["O", 0.6463, 0.3225, 0.9673], ["O", 0.3345, 0.6303, 0.7108], ["O", 0.656, 0.6353, 0.648], ["O", 0.7852, 0.331, 0.6559], ["Ge", 0.9279, 0.0404, 0.9284], ["O", 0.7457, 0.997, 0.9223], ["Si", 0.903, 0.3385, 0.6333], ["Ge", 0.182, 0.517, 0.8508], ["Ge", 0.1997, 0.3301, 0.8978], ["O", 0.9763, 0.0383, 0.7127], ["O", 0.3298, 0.1337, 0.7029], ["O", 0.5606, 0.4841, 0.8642], ["Si", 0.1292, 0.7412, 0.7683], ["O", 0.3822, 0.0074, 0.6585], ["O", 0.8608, 0.6518, 0.9622], ["O", 0.3057, 0.9437, 0.8944], ["Si", 0.4286, 0.3166, 0.861], ["O", 0.9844, 0.0162, 0.9621], ["O", 0.4129, 0.5696, 0.7614], ["Ge", 0.3418, 0.344, 0.9537], ["O", 0.0206, 0.7902, 0.6877], ["O", 0.591, 0.1429, 0.77], ["O", 0.8437, 0.6817, 0.6106], ["O", 0.0531, 0.8616, 0.8572], ["Ge", 0.5095, 0.6816, 0.6379], ["O", 0.296, 0.4953, 0.8257], ["Ge", 0.3481, 0.0085, 0.6243], ["Ge", 0.0545, 0.2261, 0.7073], ["O", 0.3265, 0.9874, 0.8377], ["O", 0.9561, 0.9287, 0.9055], ["O", 0.0066, 0.4965, 0.9679], ["O", 0.4277, 0.8188, 0.9227], ["O", 0.7617, 0.7671, 0.8605], ["O", 0.1999, 0.8409, 0.965], ["O", 0.9092, 0.2577, 0.7049], ["Ge", 0.2083, 0.4902, 0.6418], ["O", 0.657, 0.3684, 0.612], ["O", 0.6017, 0.2026, 0.8269], ["O", 0.0073, 0.3689, 0.8435], ["O", 0.4972, 0.8595, 0.7535], ["O", 0.4421, 0.4156, 0.7177], ["O", 0.5822, 0.129, 0.9193], ["Ge", 0.9622, 0.1972, 0.8295], ["O", 0.4906, 0.4961, 0.6084], ["O", 0.1503, 0.3204, 0.7372], ["O", 0.3515, 0.3697, 0.9184], ["O", 0.9725, 0.9755, 0.6115], ["Ge", 0.7144, 0.2347, 0.7979], ["O", 0.3422, 0.1603, 0.6106], ["Ge", 0.2848, 0.3337, 0.8105], ["O", 0.5475, 0.0203, 0.8675], ["Ge", 0.5882, 0.9088, 0.943], ["O", 0.8377, 0.1967, 0.6124], ["O", 0.8555, 0.9053, 0.6616], ["O", 0.9263, 0.0686, 0.8564], ["Ge", 0.5825, 0.4502, 0.6342], ["O", 0.9764, 0.481, 0.6119], ["Ge", 0.9309, 0.915, 0.8688], ["Si", 0.9282, 0.6695, 0.7132], ["O", 0.5012, 0.9306, 0.811], ["O", 0.2129, 0.6455, 0.6592], ["O", 0.8581, 0.5525, 0.8427], ["Ge", 0.4572, 0.9609, 0.7766], ["O", 0.184, 0.3391, 0.9667], ["O", 0.8148, 0.1909, 0.9636], ["O", 0.52, 0.8095, 0.6625], ["O", 0.6207, 0.1923, 0.7021], ["Ge", 0.2638, 0.7513, 0.9423], ["Ge", 0.83, 0.8197, 0.6295], ["Ge", 0.7164, 0.255, 0.9421], ["O", 0.4968, 0.494, 0.9671], ["Ge", 0.2121, 0.8567, 0.8621], ["O", 0.4039, 0.2907, 0.8275], ["Ge", 0.9161, 0.8781, 0.6942], ["Si", 0.4768, 0.0777, 0.8914], ["O", 0.8184, 0.4188, 0.7905], ["O", 0.3385, 0.3075, 0.777], ["O", 0.1891, 0.272, 0.6807], ["O", 0.0326, 0.7198, 0.7404], ["O", 0.8248, 0.4142, 0.9225], ["O", 0.3747, 0.517, 0.6548]]}, "structure_after_r2scan": {"lattice_angstrom": [[9.228, 5.328, 0.0], [-9.228, 5.328, 0.0], [0.0, 0.0, 47.504]], "sites_fractional": [["Si", 0.996, 0.4959, 0.5777], ["Si", 0.169, 0.8356, 0.5769], ["Si", 0.9965, 0.997, 0.5777], ["Si", 0.1692, 0.3407, 0.5772], ["Si", 0.3399, 0.6664, 0.5778], ["Si", 0.3329, 0.166, 0.5762], ["Si", 0.4976, 0.4978, 0.5741], ["Si", 0.6667, 0.8316, 0.5767], ["Si", 0.5019, 0.0022, 0.5757], ["Si", 0.6636, 0.3397, 0.5775], ["Si", 0.8378, 0.6689, 0.5758], ["Si", 0.8345, 0.1714, 0.5777], ["C", 0.1677, 0.6649, 0.5661], ["C", 0.3342, 0.0003, 0.5625], ["C", 0.1647, 0.1677, 0.5654], ["C", 0.3346, 0.5021, 0.5623], ["C", 0.5024, 0.8344, 0.564], ["C", 0.4979, 0.3321, 0.5626], ["C", 0.6681, 0.6668, 0.5633], ["C", 0.8315, 0.0014, 0.5647], ["C", 0.668, 0.172, 0.5646], ["C", 0.8334, 0.5008, 0.5638], ["C", 0.0029, 0.8351, 0.5631], ["C", 0.0002, 0.3339, 0.5634], ["Si", 0.1668, 0.6658, 0.5248], ["Si", 0.3332, 0.0, 0.5235], ["Si", 0.1659, 0.1666, 0.5246], ["Si", 0.3331, 0.5004, 0.5234], ["Si", 0.5004, 0.8331, 0.524], ["Si", 0.4996, 0.3326, 0.5234], ["Si", 0.6671, 0.6669, 0.5236], ["Si", 0.8328, 0.0004, 0.5243], ["Si", 0.6671, 0.1683, 0.5243], ["Si", 0.8333, 0.4998, 0.524], ["Si", 0.0009, 0.8338, 0.5238], ["Si", 0.9999, 0.3333, 0.524], ["C", 0.1667, 0.5, 0.5107], ["C", 0.3333, 0.8333, 0.5107], ["C", 0.1667, 1.0, 0.5107], ["C", 0.3333, 0.3333, 0.5107], ["C", 0.5, 0.6667, 0.5107], ["C", 0.5, 0.1667, 0.5107], ["C", 0.6667, 0.5, 0.5107], ["C", 0.8333, 0.8333, 0.5107], ["C", 0.6667, 1.0, 0.5107], ["C", 0.8333, 0.3333, 0.5107], ["C", 0.0, 0.6667, 0.5107], ["C", 0.0, 0.1667, 0.5107], ["Si", 0.1667, 0.5, 0.4709], ["Si", 0.3333, 0.8333, 0.4709], ["Si", 0.1667, 1.0, 0.4709], ["Si", 0.3333, 0.3333, 0.4709], ["Si", 0.5, 0.6667, 0.4709], ["Si", 0.5, 0.1667, 0.4709], ["Si", 0.6667, 0.5, 0.4709], ["Si", 0.8333, 0.8333, 0.4709], ["Si", 0.6667, 1.0, 0.4709], ["Si", 0.8333, 0.3333, 0.4709], ["Si", 0.0, 0.6667, 0.4709], ["Si", 0.0, 0.1667, 0.4709], ["C", 0.1667, 0.6667, 0.4576], ["C", 0.3333, 0.0, 0.4576], ["C", 0.1667, 0.1667, 0.4576], ["C", 0.3333, 0.5, 0.4576], ["C", 0.5, 0.8333, 0.4576], ["C", 0.5, 0.3333, 0.4576], ["C", 0.6667, 0.6667, 0.4576], ["C", 0.8333, 0.0, 0.4576], ["C", 0.6667, 0.1667, 0.4576], ["C", 0.8333, 0.5, 0.4576], ["C", 0.0, 0.8333, 0.4576], ["C", 0.0, 0.3333, 0.4576], ["Si", 0.1667, 0.6667, 0.4179], ["Si", 0.3333, 0.0, 0.4179], ["Si", 0.1667, 0.1667, 0.4179], ["Si", 0.3333, 0.5, 0.4179], ["Si", 0.5, 0.8333, 0.4179], ["Si", 0.5, 0.3333, 0.4179], ["Si", 0.6667, 0.6667, 0.4179], ["Si", 0.8333, 0.0, 0.4179], ["Si", 0.6667, 0.1667, 0.4179], ["Si", 0.8333, 0.5, 0.4179], ["Si", 0.0, 0.8333, 0.4179], ["Si", 0.0, 0.3333, 0.4179], ["C", 1.0, 0.5, 0.4047], ["C", 0.1667, 0.8333, 0.4047], ["C", 0.0, 0.0, 0.4047], ["C", 0.1667, 0.3333, 0.4047], ["C", 0.3333, 0.6667, 0.4047], ["C", 0.3333, 0.1667, 0.4047], ["C", 0.5, 0.5, 0.4047], ["C", 0.6667, 0.8333, 0.4047], ["C", 0.5, 1.0, 0.4047], ["C", 0.6667, 0.3333, 0.4047], ["C", 0.8333, 0.6667, 0.4047], ["C", 0.8333, 0.1667, 0.4047], ["Si", 1.0, 0.5, 0.3649], ["Si", 0.1667, 0.8333, 0.3649], ["Si", 0.0, 0.0, 0.3649], ["Si", 0.1667, 0.3333, 0.3649], ["Si", 0.3333, 0.6667, 0.3649], ["Si", 0.3333, 0.1667, 0.3649], ["Si", 0.5, 0.5, 0.3649], ["Si", 0.6667, 0.8333, 0.3649], ["Si", 0.5, 1.0, 0.3649], ["Si", 0.6667, 0.3333, 0.3649], ["Si", 0.8333, 0.6667, 0.3649], ["Si", 0.8333, 0.1667, 0.3649], ["C", 0.1667, 0.6667, 0.3516], ["C", 0.3333, 0.0, 0.3516], ["C", 0.1667, 0.1667, 0.3516], ["C", 0.3333, 0.5, 0.3516], ["C", 0.5, 0.8333, 0.3516], ["C", 0.5, 0.3333, 0.3516], ["C", 0.6667, 0.6667, 0.3516], ["C", 0.8333, 0.0, 0.3516], ["C", 0.6667, 0.1667, 0.3516], ["C", 0.8333, 0.5, 0.3516], ["C", 0.0, 0.8333, 0.3516], ["C", 0.0, 0.3333, 0.3516], ["H", 0.1667, 0.6667, 0.3291], ["H", 0.3333, 0.0, 0.3291], ["H", 0.1667, 0.1667, 0.3291], ["H", 0.3333, 0.5, 0.3291], ["H", 0.5, 0.8333, 0.3291], ["H", 0.5, 0.3333, 0.3291], ["H", 0.6667, 0.6667, 0.3291], ["H", 0.8333, 0.0, 0.3291], ["H", 0.6667, 0.1667, 0.3291], ["H", 0.8333, 0.5, 0.3291], ["H", 0.0, 0.8333, 0.3291], ["H", 0.0, 0.3333, 0.3291], ["Si", 0.0001, 0.4973, 0.002], ["Si", 0.1729, 0.834, 0.9992], ["Si", 0.9947, 0.0006, 0.9971], ["Si", 0.1671, 0.3322, 0.0009], ["Si", 0.3281, 0.662, 0.0011], ["Si", 0.3323, 0.1651, 0.0006], ["Si", 0.5012, 0.4998, 0.0013], ["Si", 0.6615, 0.8273, 0.0001], ["Si", 0.5039, 0.9966, 0.0012], ["Si", 0.6606, 0.3285, 0.0015], ["Si", 0.8393, 0.6611, 0.9971], ["Si", 0.8283, 0.1702, 0.9987], ["C", 0.1647, 0.6662, 0.0143], ["C", 0.3366, 0.0003, 0.0127], ["C", 0.1626, 0.162, 0.0129], ["C", 0.3334, 0.4993, 0.0141], ["C", 0.4971, 0.8279, 0.0141], ["C", 0.4976, 0.332, 0.0144], ["C", 0.6725, 0.6655, 0.0118], ["C", 0.8292, 0.0002, 0.0113], ["C", 0.6654, 0.1655, 0.0142], ["C", 0.8313, 0.4962, 0.0133], ["C", 0.0017, 0.8343, 0.0102], ["C", 0.9991, 0.3298, 0.0131], ["Si", 0.1664, 0.667, 0.0534], ["Si", 0.3339, 0.0002, 0.0528], ["Si", 0.1653, 0.1652, 0.0527], ["Si", 0.3333, 0.5, 0.0533], ["Si", 0.4993, 0.8322, 0.0533], ["Si", 0.4994, 0.3329, 0.0535], ["Si", 0.6684, 0.6664, 0.0524], ["Si", 0.8328, 0.0007, 0.0521], ["Si", 0.6667, 0.1664, 0.0534], ["Si", 0.8327, 0.4998, 0.053], ["Si", 0.0002, 0.8336, 0.0517], ["Si", 0.9995, 0.3319, 0.053], ["C", 0.1667, 0.5, 0.0661], ["C", 0.3333, 0.8333, 0.0661], ["C", 0.1667, 1.0, 0.0661], ["C", 0.3333, 0.3333, 0.0661], ["C", 0.5, 0.6667, 0.0661], ["C", 0.5, 0.1667, 0.0661], ["C", 0.6667, 0.5, 0.0661], ["C", 0.8333, 0.8333, 0.0661], ["C", 0.6667, 1.0, 0.0661], ["C", 0.8333, 0.3333, 0.0661], ["C", 0.0, 0.6667, 0.0661], ["C", 0.0, 0.1667, 0.0661], ["Si", 0.1667, 0.5, 0.106], ["Si", 0.3333, 0.8333, 0.106], ["Si", 0.1667, 1.0, 0.106], ["Si", 0.3333, 0.3333, 0.106], ["Si", 0.5, 0.6667, 0.106], ["Si", 0.5, 0.1667, 0.106], ["Si", 0.6667, 0.5, 0.106], ["Si", 0.8333, 0.8333, 0.106], ["Si", 0.6667, 1.0, 0.106], ["Si", 0.8333, 0.3333, 0.106], ["Si", 0.0, 0.6667, 0.106], ["Si", 0.0, 0.1667, 0.106], ["C", 0.1667, 0.6667, 0.1193], ["C", 0.3333, 0.0, 0.1193], ["C", 0.1667, 0.1667, 0.1193], ["C", 0.3333, 0.5, 0.1193], ["C", 0.5, 0.8333, 0.1193], ["C", 0.5, 0.3333, 0.1193], ["C", 0.6667, 0.6667, 0.1193], ["C", 0.8333, 0.0, 0.1193], ["C", 0.6667, 0.1667, 0.1193], ["C", 0.8333, 0.5, 0.1193], ["C", 0.0, 0.8333, 0.1193], ["C", 0.0, 0.3333, 0.1193], ["Si", 0.1667, 0.6667, 0.159], ["Si", 0.3333, 0.0, 0.159], ["Si", 0.1667, 0.1667, 0.159], ["Si", 0.3333, 0.5, 0.159], ["Si", 0.5, 0.8333, 0.159], ["Si", 0.5, 0.3333, 0.159], ["Si", 0.6667, 0.6667, 0.159], ["Si", 0.8333, 0.0, 0.159], ["Si", 0.6667, 0.1667, 0.159], ["Si", 0.8333, 0.5, 0.159], ["Si", 0.0, 0.8333, 0.159], ["Si", 0.0, 0.3333, 0.159], ["C", 1.0, 0.5, 0.1721], ["C", 0.1667, 0.8333, 0.1721], ["C", 0.0, 0.0, 0.1721], ["C", 0.1667, 0.3333, 0.1721], ["C", 0.3333, 0.6667, 0.1721], ["C", 0.3333, 0.1667, 0.1721], ["C", 0.5, 0.5, 0.1721], ["C", 0.6667, 0.8333, 0.1721], ["C", 0.5, 1.0, 0.1721], ["C", 0.6667, 0.3333, 0.1721], ["C", 0.8333, 0.6667, 0.1721], ["C", 0.8333, 0.1667, 0.1721], ["Si", 1.0, 0.5, 0.212], ["Si", 0.1667, 0.8333, 0.212], ["Si", 0.0, 0.0, 0.212], ["Si", 0.1667, 0.3333, 0.212], ["Si", 0.3333, 0.6667, 0.212], ["Si", 0.3333, 0.1667, 0.212], ["Si", 0.5, 0.5, 0.212], ["Si", 0.6667, 0.8333, 0.212], ["Si", 0.5, 1.0, 0.212], ["Si", 0.6667, 0.3333, 0.212], ["Si", 0.8333, 0.6667, 0.212], ["Si", 0.8333, 0.1667, 0.212], ["C", 0.1667, 0.6667, 0.2253], ["C", 0.3333, 0.0, 0.2253], ["C", 0.1667, 0.1667, 0.2253], ["C", 0.3333, 0.5, 0.2253], ["C", 0.5, 0.8333, 0.2253], ["C", 0.5, 0.3333, 0.2253], ["C", 0.6667, 0.6667, 0.2253], ["C", 0.8333, 0.0, 0.2253], ["C", 0.6667, 0.1667, 0.2253], ["C", 0.8333, 0.5, 0.2253], ["C", 0.0, 0.8333, 0.2253], ["C", 0.0, 0.3333, 0.2253], ["H", 0.1667, 0.6667, 0.2478], ["H", 0.3333, 0.0, 0.2478], ["H", 0.1667, 0.1667, 0.2478], ["H", 0.3333, 0.5, 0.2478], ["H", 0.5, 0.8333, 0.2478], ["H", 0.5, 0.3333, 0.2478], ["H", 0.6667, 0.6667, 0.2478], ["H", 0.8333, 0.0, 0.2478], ["H", 0.6667, 0.1667, 0.2478], ["H", 0.8333, 0.5, 0.2478], ["H", 0.0, 0.8333, 0.2478], ["H", 0.0, 0.3333, 0.2478], ["O", 0.2554, 0.8711, 0.7755], ["Ge", 0.4425, 0.0525, 0.6926], ["Ge", 0.342, 0.6522, 0.7468], ["O", 0.0077, 0.6542, 0.7987], ["Ge", 0.8016, 0.2965, 0.6924], ["O", 0.4938, 0.0001, 0.61], ["O", 0.249, 0.2401, 0.8696], ["O", 0.2081, 0.4685, 0.8858], ["O", 0.0986, 0.1752, 0.8092], ["O", 0.4671, 0.1926, 0.8794], ["O", 0.178, 0.3683, 0.6106], ["Ge", 0.7064, 0.5709, 0.8474], ["O", 0.5242, 0.9922, 0.967], ["O", 0.7218, 0.581, 0.8096], ["Si", 0.4882, 0.0008, 0.8372], ["Ge", 0.938, 0.5604, 0.9426], ["Ge", 0.3622, 0.2839, 0.6887], ["O", 0.8149, 0.1255, 0.8057], ["O", 0.7995, 0.6874, 0.7145], ["Si", 0.8486, 0.5333, 0.8103], ["O", 0.034, 0.3506, 0.6536], ["O", 0.6419, 0.8092, 0.9659], ["O", 0.4898, 0.3198, 0.6614], ["O", 0.3322, 0.1783, 0.966], ["O", 0.1811, 0.6031, 0.7651], ["Ge", 0.3534, 0.7288, 0.6829], ["O", 0.1854, 0.8549, 0.6113], ["O", 0.3133, 0.6539, 0.9668], ["O", 0.0313, 0.2, 0.9148], ["O", 0.3807, 0.8765, 0.704], ["O", 0.0987, 0.656, 0.9222], ["O", 0.8659, 0.4672, 0.7082], ["O", 0.3661, 0.6615, 0.6122], ["Ge", 0.3268, 0.37, 0.7466], ["O", 0.1924, 0.664, 0.8517], ["O", 0.6679, 0.8121, 0.6129], ["O", 0.6424, 0.3153, 0.9672], ["O", 0.3137, 0.6073, 0.711], ["O", 0.654, 0.6238, 0.6477], ["O", 0.7854, 0.3177, 0.656], ["Ge", 0.9226, 0.0243, 0.9286], ["O", 0.7424, 0.9857, 0.9224], ["Si", 0.9039, 0.3298, 0.633], ["Ge", 0.1764, 0.4907, 0.8502], ["Ge", 0.1945, 0.3079, 0.8976], ["O", 0.9797, 0.0048, 0.7136], ["O", 0.3419, 0.1268, 0.7056], ["O", 0.5453, 0.4569, 0.8651], ["Si", 0.1138, 0.7073, 0.7713], ["O", 0.3633, 0.0026, 0.6592], ["O", 0.859, 0.6467, 0.9623], ["O", 0.2963, 0.9222, 0.8953], ["Si", 0.4179, 0.2879, 0.8612], ["O", 0.9812, 0.0068, 0.9624], ["O", 0.3961, 0.5399, 0.7617], ["Ge", 0.3396, 0.3379, 0.9538], ["O", 0.0277, 0.7605, 0.6911], ["O", 0.5767, 0.1089, 0.7719], ["O", 0.8453, 0.6754, 0.6104], ["O", 0.0425, 0.8282, 0.8587], ["Ge", 0.5073, 0.6688, 0.6376], ["O", 0.291, 0.4688, 0.8254], ["Ge", 0.3446, 0.0044, 0.6243], ["Ge", 0.0503, 0.1903, 0.7067], ["O", 0.3189, 0.9589, 0.8387], ["O", 0.95, 0.9096, 0.9062], ["O", 0.0036, 0.4907, 0.968], ["O", 0.4248, 0.8128, 0.9233], ["O", 0.7538, 0.7367, 0.8629], ["O", 0.1986, 0.8375, 0.965], ["O", 0.9005, 0.2141, 0.7026], ["Ge", 0.2066, 0.4799, 0.6415], ["O", 0.6568, 0.3625, 0.6121], ["O", 0.5962, 0.1689, 0.8287], ["O", 0.0026, 0.3397, 0.8433], ["O", 0.479, 0.8269, 0.7546], ["O", 0.4363, 0.4045, 0.7167], ["O", 0.58, 0.1166, 0.9194], ["Ge", 0.9587, 0.1691, 0.8289], ["O", 0.4872, 0.4888, 0.6086], ["O", 0.1428, 0.2874, 0.7367], ["O", 0.3473, 0.354, 0.9182], ["O", 0.9695, 0.9703, 0.6115], ["Ge", 0.7044, 0.2015, 0.799], ["O", 0.3424, 0.1578, 0.6107], ["Ge", 0.2815, 0.3086, 0.8098], ["O", 0.536, 0.9877, 0.8692], ["Ge", 0.5853, 0.9015, 0.9434], ["O", 0.8382, 0.189, 0.6121], ["O", 0.8695, 0.885, 0.6623], ["O", 0.9209, 0.0385, 0.8555], ["Ge", 0.5784, 0.4395, 0.634], ["O", 0.9744, 0.4731, 0.6121], ["Ge", 0.9236, 0.8875, 0.8697], ["Si", 0.9245, 0.6367, 0.7152], ["O", 0.4914, 0.8963, 0.8126], ["O", 0.2107, 0.6344, 0.6587], ["O", 0.8398, 0.5143, 0.8452], ["Ge", 0.4429, 0.927, 0.7786], ["O", 0.1828, 0.3349, 0.9665], ["O", 0.8131, 0.1849, 0.9636], ["O", 0.5176, 0.7923, 0.6635], ["O", 0.6231, 0.1699, 0.7014], ["Ge", 0.2597, 0.7453, 0.9427], ["Ge", 0.8313, 0.8117, 0.629], ["Ge", 0.7125, 0.2462, 0.9424], ["O", 0.4933, 0.4893, 0.9669], ["Ge", 0.2043, 0.8288, 0.8632], ["O", 0.3972, 0.2636, 0.8276], ["Ge", 0.9187, 0.8453, 0.6948], ["Si", 0.4696, 0.0533, 0.8923], ["O", 0.8052, 0.3862, 0.7925], ["O", 0.3378, 0.2829, 0.7764], ["O", 0.1843, 0.2409, 0.6798], ["O", 0.0107, 0.6875, 0.7447], ["O", 0.8204, 0.4055, 0.9228], ["O", 0.3707, 0.5038, 0.6549]]}, "definitions": "The barrier for holes is the channel's valence edge less the insulator's, and that for electrons is the insulator's conduction edge less the channel's. By our own rule, the glass's valence edge passes over one filled level for every 20 anions, which in oxides usually puts it 0.2 to 0.7 eV under the highest, and with nitrogen can put it further. Its conduction edge passes over up to as many empty levels that are spread over fewer than ten atoms.", "run_times": ["r²SCAN and HSE06 on the channel's crystal (8 atoms): 8 s on 16 vCPUs (Intel Xeon).", "melt, quench and vibrations of the glass with PET-MAD, 6 runs (120 atoms): 2,340 to 3,196 s each on 4 vCPUs (AMD EPYC).", "r²SCAN relaxation of the glass in the DFT code, 6 runs (120 atoms): 107 to 389 s each on 16 vCPUs (AMD EPYC, Intel Xeon).", "levels of the glass in the DFT code, once with HSE06 and twice with dielectric-dependent PBE0, 6 runs (120 atoms): 426 to 855 s each on 16 vCPUs (AMD EPYC, Intel Xeon).", "melt and quench of the insulator on the channel with PET-MAD, 10 runs (285 atoms): 647 to 4,274 s each on 16 vCPUs (AMD EPYC, Intel Xeon).", "r²SCAN relaxation of the stack in the DFT code, 10 runs (381 atoms): 244 to 818 s each on 16 vCPUs (Intel Xeon)."]}